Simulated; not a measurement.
{"formula": "YMgAu2Ga2", "space_group": "P-3m1", "property": "Bader charges", "method": {"name": "r²SCAN, with Bader's analysis of the density", "program": "our DFT code", "known_error": "In our tests on over 100 crystals, our DFT code's and VASP's mean charges of an element differed by 0.01 e in the median, and by about 0.3 e at most, in perchlorates, where our DFT code's match a calculation with all the electrons."}, "notes": ["A Bader charge is not an oxidation state: in a salt it's usually smaller, and in an alloy it also counts how the atoms share the space.", "Our own script averages the atoms' charges, and gives any maximum of the density on a bond between two like atoms of a non-metal or metalloid to those atoms.", "Electrons between the atoms, as in an electride, count as an atom's unless the density has a maximum there.", "The values leave out spin–orbit coupling."], "structure": {"cell": {"a": 4.427, "c": 6.805}, "sites": [["Y", "1a", 0, 0, 0], ["Mg", "1b", 0, 0, 0.5], ["Au", "2d", "1/3", "2/3", 0.2809], ["Ga", "2d", "1/3", "2/3", 0.723]], "relaxed_in": "r²SCAN", "starting_structure": "a calculated one from the Alexandria database"}, "values": {"mean_charges_e": {"Y": 1.78, "Mg": 1.62, "Au": -1.64, "Ga": -0.06}, "mean_basin_volumes_Å3": {"Y": 15.9, "Mg": 6.0, "Au": 28.6, "Ga": 18.2}}, "ground_state": {"method": "r²SCAN", "program": "our DFT code", "energy_above_hull_meV_per_atom": 7, "magnetic_order": "none"}, "run_times": {"this_property": ["Our DFT code, r²SCAN single point with Bader charges (6 atoms, 972 k-points): 20 s on 4 vCPUs (AMD EPYC)."]}}